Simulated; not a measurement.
{"formula": "CsBaAcBr6", "space_group": "P-31c", "property": "Bader charges", "method": {"name": "r²SCAN+rVV10, with Bader's analysis of the density", "program": "our DFT code", "known_error": "In our tests on over 100 crystals, our DFT code's and VASP's mean charges of an element differed by 0.01 e in the median, and by about 0.3 e at most, in perchlorates, where our DFT code's match a calculation with all the electrons."}, "notes": ["A Bader charge is not an oxidation state: in a salt it's usually smaller, and in an alloy it also counts how the atoms share the space.", "Our own script averages the atoms' charges, and gives any maximum of the density on a bond between two like atoms of a non-metal or metalloid to those atoms.", "The values leave out spin–orbit coupling.", "The remaining notes are on the crystal's structure and ground state.", "The gap of a halide in r²SCAN+rVV10 is typically 25 to 35% too narrow, by our tests."], "structure": {"cell": {"a": 8.311, "c": 13.864}, "sites": [["Cs", "2b", 0, 0, 0], ["Ba", "2c", "1/3", "2/3", 0.25], ["Ac", "2d", "2/3", "1/3", 0.25], ["Br", "12i", 0.0156, 0.3822, 0.627]], "relaxed_in": "r²SCAN+rVV10", "starting_structure": "a calculated one from the Alexandria database"}, "values": {"mean_charges_e": {"Cs": 0.87, "Ba": 1.57, "Ac": 2.17, "Br": -0.77}, "mean_basin_volumes_Å3": {"Cs": 40.3, "Ba": 28.9, "Ac": 25.7, "Br": 47.1}}, "ground_state": {"method": "r²SCAN+rVV10", "program": "our DFT code", "energy_above_hull_meV_per_atom": 126, "magnetic_order": "none"}, "notes_on_the_results": {"notes": ["The basins leave out 9% of the cell, where the density is under 0.001 electrons per bohr³."]}, "run_times": {"this_property": ["Our DFT code, r²SCAN+rVV10 single point with Bader charges (18 atoms, 48 k-points): 31 s on 16 vCPUs (Intel Xeon)."]}}